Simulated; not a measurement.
{"material": "amorphous Ga₃₆Sn₃₅Zn₂₉ oxide", "family": "amorphous oxide semiconductors", "design": {"base": "Sn", "second": "Ga", "second_percent": 36, "third": "Zn", "third_percent": 29, "fourth": null, "fourth_percent": 0}, "nominal_atomic_percent": {"Ga": 14.23, "O": 60.47, "Sn": 13.83, "Zn": 11.46}, "method": "One cell of this glass, which learned potentials quenched from the melt and DFT then relaxed. One cell's values scatter about the glass's. Springs kept the hot anions from pairing. So fast a quench leaves more disorder than a real glass has, and the composition may really crystallise or unmix. VASP then calculated the cells in r²SCAN+rVV10 at one k-point, without spin. A cell counts as relaxed if no force is over 0.15 eV/Å. A learned potential proposes how the ions follow a strain or a field, and directions in which it slides are pinned. That can leave one cell's modulus a fifth too high. The moduli are Voigt's averages, an upper bound. Neighbours are counted within 1.32 times the cation's usual distance to its three nearest anions, and their means are over the cations. The mean bond length averages each kind of bond's median. The formation energy is from the elements' crystals and molecules, whose runs had their own cutoff and k-meshes, with no correction. The electrons' responses are plain r²SCAN's. ε∞ is from our DFT code, by perturbation theory on a 3×3×3 mesh, with the cells as VASP had relaxed them. The ions' part of κ is VASP's, with Born charges from a finite field at one k-point. The spectrum is VASP's, of independent electrons on a 3×3×3 mesh, with the empty bands raised by HSE06's shift. Tauc's line is fitted where α is 30,000 to 200,000 per cm, and no gap is given where it ends well below the cells' lowest transitions. The index is at 633 nm, from our DFT code's ε∞, with that spectrum's dispersion.", "check_against_measurements": {"summary": "Against measurements on dense films and bulk glasses of oxides and oxynitrides, this method's mean error, and its root-mean-square error in a change, were: density 1% low and 5% (45 cases); Young's modulus 18% low and 21% (29 cases); index 1% high and 3% (34 cases); dielectric constant κ 3% low and 37% (76 cases); Tauc gap 13% low and 23% (31 cases, and 1 with no value). Over amorphous materials of all sorts, they were 1% high and 2% for 50 bond lengths, and 1% high and 13% for 53 coordination numbers. No formation energy or thermal conductivity was compared. Those cases had ε∞ from VASP's finite field at one k-point, so the index and κ with our DFT code's ε∞ haven't been compared with measurements.", "properties": {"density": {"bar": "met", "least_change_taken_as_resolved": "12%"}, "Young's modulus": {"bar": "missed, with an error in a change of 21% (23% among films), against a bar of 11% and 64% for predicting no change", "least_change_taken_as_resolved": "26%"}, "refractive index": {"bar": "missed, with an error in a change of 4.1% among films, against a bar of 3.5% and 19% for predicting no change", "least_change_taken_as_resolved": "7%"}, "dielectric constant κ": {"bar": "missed, with an error in a change of 37% (45% among films), against a bar of 15% and 90% for predicting no change", "least_change_taken_as_resolved": "57%"}, "mean bond length": {"bar": "missed, with an error in a change of 2.7% among films, against a bar of 2% and 22% for predicting no change", "least_change_taken_as_resolved": "4%"}, "mean coordination number": {"bar": "missed, with an error in a change of 13% (15% among films), against a bar of 10% and 69% for predicting no change", "least_change_taken_as_resolved": "17%"}}}, "atoms_in_the_cell": {"Ga": 14, "O": 61, "Sn": 14, "Zn": 12}, "density_g_per_cm3": 5.906, "youngs_modulus_gpa": 121.796, "mean_coordination": 4.975, "mean_bond_length_angstrom": 1.993, "formation_energy_ev_per_atom": -1.804, "static_dielectric_constant": 12.357, "refractive_index": 2.037, "bulk_modulus_gpa": 108.894, "shear_modulus_gpa": 46.36, "electronic_dielectric_constant": 3.986, "hse06_gap_between_levels_at_gamma_ev": 2.86, "failures": [], "structure_from_the_learned_potential": {"cubic_cell_side_angstrom": 10.767, "positions_angstrom": {"Ga": [[9.351, 3.003, 8.459], [0.082, 3.724, 3.629], [3.182, 6.602, 9.723], [2.022, 5.464, 1.499], [4.387, 3.783, 8.03], [10.472, 5.929, 6.949], [3.877, 2.822, 0.218], [1.428, 8.62, 7.75], [10.247, 9.156, 1.739], [6.76, 6.962, 3.679], [1.523, 3.498, 9.281], [5.241, 5.388, 1.253], [6.267, 1.654, 8.489], [2.48, 10.562, 1.786]], "O": [[0.695, 4.216, 1.864], [5.056, 2.368, 7.034], [3.834, 7.697, 5.467], [6.854, 1.102, 3.676], [1.127, 5.074, 7.894], [4.564, 2.631, 3.923], [9.485, 9.55, 10.205], [2.734, 4.187, 10.594], [5.339, 3.472, 1.279], [1.661, 0.717, 3.197], [6.83, 5.906, 2.208], [4.041, 5.558, 8.459], [6.294, 9.018, 5.593], [1.606, 6.475, 10.729], [2.644, 2.89, 7.929], [6.784, 10.759, 9.271], [3.465, 9.563, 0.483], [1.775, 1.147, 5.875], [1.157, 1.967, 10.48], [1.476, 9.082, 5.949], [6.747, 1.363, 0.832], [0.537, 6.611, 5.393], [4.439, 6.91, 0.359], [6.554, 5.317, 10.558], [6.278, 6.0, 5.136], [6.276, 4.956, 7.469], [8.654, 4.066, 0.983], [7.004, 0.766, 6.832], [1.48, 10.222, 8.697], [4.458, 10.523, 8.021], [10.036, 2.263, 2.824], [2.913, 9.169, 3.411], [8.394, 7.714, 4.008], [2.972, 7.993, 8.528], [0.842, 10.112, 0.9], [10.465, 3.93, 9.744], [4.44, 0.394, 5.256], [8.703, 6.536, 6.592], [8.785, 10.207, 2.06], [0.037, 7.49, 8.14], [6.869, 8.734, 0.44], [5.904, 7.666, 7.969], [0.185, 8.823, 3.544], [7.429, 3.16, 5.18], [4.957, 2.677, 9.493], [8.826, 6.495, 9.675], [8.341, 9.294, 7.42], [1.372, 6.528, 2.978], [3.77, 4.846, 5.934], [9.687, 7.218, 1.629], [3.578, 1.434, 1.369], [9.342, 1.321, 0.044], [10.069, 1.309, 8.171], [5.078, 10.322, 2.514], [1.689, 3.657, 4.537], [9.489, 4.162, 7.017], [5.314, 7.883, 3.082], [9.53, 4.948, 4.08], [3.684, 5.285, 2.352], [7.604, 2.866, 8.959], [9.617, 0.206, 5.074]], "Sn": [[7.777, 4.824, 6.05], [8.25, 6.005, 0.776], [4.875, 6.393, 6.675], [0.756, 10.59, 4.767], [10.299, 2.881, 0.879], [5.995, 1.815, 5.342], [5.433, 1.562, 2.311], [4.737, 9.409, 4.359], [2.048, 7.704, 4.488], [5.076, 8.677, 1.225], [10.151, 6.784, 3.624], [0.111, 0.307, 9.874], [6.254, 9.651, 7.568], [7.846, 10.546, 0.275]], "Zn": [[3.355, 9.773, 9.373], [9.119, 8.255, 8.833], [3.75, 4.474, 4.056], [0.088, 6.019, 9.627], [8.967, 0.398, 6.879], [7.049, 3.237, 0.063], [6.85, 6.178, 8.887], [1.954, 4.075, 6.419], [8.216, 8.299, 5.798], [3.3, 0.969, 7.025], [8.755, 0.903, 3.406], [2.757, 1.88, 4.319]]}}, "structure_relaxed_by_dft": {"cubic_cell_side_angstrom": 10.734, "positions_angstrom": {"Ga": [[9.318, 3.002, 8.435], [0.074, 3.701, 3.634], [3.169, 6.593, 9.693], [2.018, 5.449, 1.479], [4.386, 3.779, 8.008], [10.443, 5.923, 6.934], [3.827, 2.803, 0.228], [1.437, 8.609, 7.716], [10.218, 9.101, 1.701], [6.746, 6.947, 3.673], [1.509, 3.513, 9.248], [5.221, 5.362, 1.252], [6.219, 1.624, 8.469], [2.477, 10.516, 1.791]], "O": [[0.677, 4.211, 1.87], [5.034, 2.366, 7.006], [3.817, 7.694, 5.452], [6.826, 1.092, 3.675], [1.133, 5.059, 7.898], [4.555, 2.636, 3.916], [9.479, 9.508, 10.182], [2.717, 4.209, 10.576], [5.308, 3.445, 1.285], [1.647, 0.721, 3.196], [6.811, 5.872, 2.21], [4.039, 5.548, 8.44], [6.285, 8.995, 5.559], [1.59, 6.5, 10.703], [2.638, 2.875, 7.907], [6.766, 10.696, 9.252], [3.478, 9.531, 0.473], [1.732, 1.152, 5.872], [1.172, 1.971, 10.462], [1.46, 9.062, 5.912], [6.728, 1.345, 0.825], [0.549, 6.579, 5.374], [4.42, 6.89, 0.364], [6.518, 5.29, 10.517], [6.254, 5.981, 5.122], [6.264, 4.926, 7.436], [8.613, 4.049, 0.986], [6.977, 0.759, 6.808], [1.505, 10.221, 8.655], [4.466, 10.524, 7.997], [9.995, 2.237, 2.829], [2.911, 9.146, 3.363], [8.384, 7.706, 3.972], [2.988, 7.974, 8.474], [0.857, 10.07, 0.884], [10.414, 3.926, 9.731], [4.399, 0.396, 5.231], [8.675, 6.538, 6.562], [8.754, 10.153, 2.057], [0.043, 7.479, 8.114], [6.878, 8.661, 0.443], [5.89, 7.644, 7.946], [0.19, 8.796, 3.523], [7.422, 3.14, 5.164], [4.926, 2.654, 9.479], [8.791, 6.466, 9.63], [8.327, 9.275, 7.392], [1.375, 6.513, 2.958], [3.747, 4.845, 5.923], [9.669, 7.174, 1.604], [3.553, 1.412, 1.388], [9.317, 1.31, 0.043], [10.055, 1.309, 8.152], [5.107, 10.281, 2.5], [1.693, 3.649, 4.525], [9.475, 4.156, 6.988], [5.282, 7.843, 3.073], [9.478, 4.935, 4.085], [3.671, 5.271, 2.35], [7.57, 2.84, 8.926], [9.552, 0.164, 5.067]], "Sn": [[7.766, 4.817, 6.013], [8.206, 5.987, 0.765], [4.857, 6.383, 6.655], [0.726, 10.568, 4.747], [10.259, 2.87, 0.885], [5.97, 1.818, 5.328], [5.419, 1.562, 2.303], [4.725, 9.386, 4.337], [2.044, 7.691, 4.459], [5.078, 8.639, 1.22], [10.13, 6.757, 3.606], [0.132, 0.31, 9.848], [6.244, 9.614, 7.536], [7.83, 10.498, 0.274]], "Zn": [[3.367, 9.752, 9.342], [9.083, 8.227, 8.802], [3.721, 4.463, 4.05], [0.081, 6.02, 9.613], [8.937, 0.415, 6.875], [7.01, 3.218, 0.053], [6.843, 6.149, 8.844], [1.942, 4.064, 6.4], [8.224, 8.314, 5.753], [3.248, 0.981, 7.035], [8.711, 0.876, 3.398], [2.765, 1.857, 4.326]]}}, "run_times": ["r²SCAN response to a field in our DFT code, 4 runs (96 to 101 atoms): 27 to 33 s each on one H100."]}